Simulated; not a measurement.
{"series": "Responses to fields and strains: Hf0.5Zr0.5O2 with 2n Gd on cation sites, n Si on cation sites and n anion vacancies, in a cell of 32 formula units, stress-free", "what_changes": "the number n", "about": "These values are gathered from the members' own records, and the series may have further members that aren't given here. A pair of members is compared in the methods that have both. The methods disagree on it if two put it in opposite orders, each by more than any stated margin, and it's otherwise too close to tell if one is within that margin. Signs are counted likewise. A percentage is null where the mean size is within the margin. Agreement between methods doesn't show that they're right.", "quantities": [{"quantity": "the polar phase's mean static permittivity", "methods_and_checks": ["DFT, for one domain at 0 K, from structures that the learned potential PET-MAD proposed. Each functional has its own relaxations. Against measurements, the static permittivity of stress-free cells in r²SCAN+rVV10 had errors of −31 to +145% (8 values) in HfO2 and its alloys and −11 to +27% (6 values) in ZrO2 and its alloys."], "members": [{"member": "n = 0 (Hf16Zr16O64)", "r²SCAN+rVV10": 22.9, "r²SCAN": 23.6, "PBEsol": 24.2, "LDA": 22.7, "HSE06": 22.7}, {"member": "n = 1 (Zr15Hf14Gd2SiO63)", "r²SCAN+rVV10": 24.5, "r²SCAN": 25.0, "PBEsol": 25.8, "LDA": 24.6, "HSE06": 23.6}, {"member": "n = 2 (Hf13Zr13Gd4Si2O62)", "note": "In HSE06 the polar cell lies 25% of the way from the pure phase to the tetragonal phase, so its piezoelectric constants can be far from an undistorted one's. Of two searches for the stress-free polar phase, before any neutral vacancy was added, the less distorted cell was kept, which lay 20% of the way to another phase or variant. The other, at 33%, was 4 meV per formula unit lower in r²SCAN+rVV10.", "r²SCAN+rVV10": 24.9, "r²SCAN": 26.3, "PBEsol": 26.4, "LDA": 27.0, "HSE06": 25.8}], "agreement": {"margin": 0.2, "all methods": {"on_each_member's_sign": {"agree": 3, "disagree": 0}, "on_each_pair's_order": {"agree": 3, "disagree": 0}}, "r²SCAN against r²SCAN+rVV10": {"on_each_member's_sign": {"agree": 3, "disagree": 0}, "on_each_pair's_order": {"agree": 3, "disagree": 0}, "mean_difference": 0.867, "mean_absolute_difference_as_percent_of_the_mean_size": 3.6, "mean_absolute_difference_in_changes_between_members_as_percent_of_their_mean_size": 45.0}, "PBEsol against r²SCAN+rVV10": {"on_each_member's_sign": {"agree": 3, "disagree": 0}, "on_each_pair's_order": {"agree": 3, "disagree": 0}, "mean_difference": 1.37, "mean_absolute_difference_as_percent_of_the_mean_size": 5.7, "mean_absolute_difference_in_changes_between_members_as_percent_of_their_mean_size": 10.0}, "LDA against r²SCAN+rVV10": {"on_each_member's_sign": {"agree": 3, "disagree": 0}, "on_each_pair's_order": {"agree": 3, "disagree": 0}, "mean_difference": 0.667, "mean_absolute_difference_as_percent_of_the_mean_size": 3.3, "mean_absolute_difference_in_changes_between_members_as_percent_of_their_mean_size": 115.0}, "HSE06 against r²SCAN+rVV10": {"on_each_member's_sign": {"agree": 3, "disagree": 0}, "on_each_pair's_order": {"agree": 3, "disagree": 0}, "mean_difference": -0.0667, "mean_absolute_difference_as_percent_of_the_mean_size": 2.8, "mean_absolute_difference_in_changes_between_members_as_percent_of_their_mean_size": 90.0}}}, {"quantity": "the polar phase's e33, in C/m²", "methods_and_checks": ["DFT, for one domain at 0 K, from structures that the learned potential PET-MAD proposed. Each functional has its own relaxations. Signs are for an axis along the polarisation, as counted from the fluorite structure. This quantity wasn't checked against measurements in HfO2 or ZrO2."], "members": [{"member": "n = 0 (Hf16Zr16O64)", "r²SCAN+rVV10": -1.52, "r²SCAN": -1.37, "PBEsol": -1.44, "LDA": -1.61, "HSE06": -1.35}, {"member": "n = 1 (Zr15Hf14Gd2SiO63)", "r²SCAN+rVV10": -0.76, "r²SCAN": -0.63, "PBEsol": -0.65, "LDA": -0.92, "HSE06": -0.73}, {"member": "n = 2 (Hf13Zr13Gd4Si2O62)", "note": "In HSE06 the polar cell lies 25% of the way from the pure phase to the tetragonal phase, so its piezoelectric constants can be far from an undistorted one's. Of two searches for the stress-free polar phase, before any neutral vacancy was added, the less distorted cell was kept, which lay 20% of the way to another phase or variant. The other, at 33%, was 4 meV per formula unit lower in r²SCAN+rVV10.", "r²SCAN": -1.39, "PBEsol": -1.11, "LDA": -1.0, "HSE06": -1.56}]}, {"quantity": "the polar phase's d33 with its plane clamped, in pm/V", "methods_and_checks": ["DFT, for one domain at 0 K, from structures that the learned potential PET-MAD proposed. Each functional has its own relaxations. Signs are for an axis along the polarisation, as counted from the fluorite structure. This quantity wasn't checked against measurements in HfO2 or ZrO2."], "members": [{"member": "n = 0 (Hf16Zr16O64)", "r²SCAN+rVV10": -3.88, "r²SCAN": -3.48, "PBEsol": -3.82, "LDA": -4.16, "HSE06": -3.32}, {"member": "n = 1 (Zr15Hf14Gd2SiO63)", "r²SCAN+rVV10": -1.81, "r²SCAN": -1.43, "PBEsol": -1.5, "LDA": -2.24, "HSE06": -1.74}, {"member": "n = 2 (Hf13Zr13Gd4Si2O62)", "note": "In HSE06 the polar cell lies 25% of the way from the pure phase to the tetragonal phase, so its piezoelectric constants can be far from an undistorted one's. Of two searches for the stress-free polar phase, before any neutral vacancy was added, the less distorted cell was kept, which lay 20% of the way to another phase or variant. The other, at 33%, was 4 meV per formula unit lower in r²SCAN+rVV10.", "r²SCAN": -4.49, "PBEsol": -3.53, "LDA": -3.1, "HSE06": -5.07}]}, {"quantity": "the tetragonal phase's mean static permittivity", "methods_and_checks": ["DFT, for one domain at 0 K, from structures that the learned potential PET-MAD proposed. Each functional has its own relaxations. Against measurements, the static permittivity of stress-free cells in r²SCAN+rVV10 had errors of −31 to +145% (8 values) in HfO2 and its alloys and −11 to +27% (6 values) in ZrO2 and its alloys."], "members": [{"member": "n = 0 (Hf16Zr16O64)", "r²SCAN+rVV10": 60.2, "r²SCAN": 77.3, "PBEsol": 63.4, "LDA": 46.2, "HSE06": 62.9}, {"member": "n = 1 (Zr15Hf14Gd2SiO63)", "note": "In r²SCAN the tetragonal cell has distorted with the cell's own period, and only 51% of the Hf and Zr that could have eight bonds keep them. That can halve its permittivity. The other methods are in a less distorted form.", "r²SCAN+rVV10": 34.8, "r²SCAN": 29.6, "PBEsol": 36.7, "LDA": 32.3, "HSE06": 36.9}, {"member": "n = 2 (Hf13Zr13Gd4Si2O62)", "note": "In every method the tetragonal cell has distorted with the cell's own period, and only 51 to 56% of the Hf and Zr that could have eight bonds keep them. That can halve its permittivity.", "r²SCAN+rVV10": 29.5, "r²SCAN": 31.6, "PBEsol": 31.5, "LDA": 28.5, "HSE06": 30.3}], "agreement": {"margin": 0.5, "all methods": {"on_each_member's_sign": {"agree": 3, "disagree": 0}, "on_each_pair's_order": {"agree": 2, "disagree": 1}}, "r²SCAN against r²SCAN+rVV10": {"on_each_member's_sign": {"agree": 3, "disagree": 0}, "on_each_pair's_order": {"agree": 2, "disagree": 1}, "mean_difference": 4.67, "mean_absolute_difference_as_percent_of_the_mean_size": 19.6, "mean_absolute_difference_in_changes_between_members_as_percent_of_their_mean_size": 72.6}, "PBEsol against r²SCAN+rVV10": {"on_each_member's_sign": {"agree": 3, "disagree": 0}, "on_each_pair's_order": {"agree": 3, "disagree": 0}, "mean_difference": 2.37, "mean_absolute_difference_as_percent_of_the_mean_size": 5.7, "mean_absolute_difference_in_changes_between_members_as_percent_of_their_mean_size": 4.2}, "LDA against r²SCAN+rVV10": {"on_each_member's_sign": {"agree": 3, "disagree": 0}, "on_each_pair's_order": {"agree": 3, "disagree": 0}, "mean_difference": -5.83, "mean_absolute_difference_as_percent_of_the_mean_size": 14.1, "mean_absolute_difference_in_changes_between_members_as_percent_of_their_mean_size": 42.3}, "HSE06 against r²SCAN+rVV10": {"on_each_member's_sign": {"agree": 3, "disagree": 0}, "on_each_pair's_order": {"agree": 3, "disagree": 0}, "mean_difference": 1.87, "mean_absolute_difference_as_percent_of_the_mean_size": 4.5, "mean_absolute_difference_in_changes_between_members_as_percent_of_their_mean_size": 6.2}}}, {"quantity": "the monoclinic phase's mean static permittivity", "methods_and_checks": ["DFT, for one domain at 0 K, from structures that the learned potential PET-MAD proposed. Each functional has its own relaxations. Against measurements, the static permittivity of stress-free cells in r²SCAN+rVV10 had errors of −31 to +145% (8 values) in HfO2 and its alloys and −11 to +27% (6 values) in ZrO2 and its alloys."], "members": [{"member": "n = 0 (Hf16Zr16O64)", "r²SCAN+rVV10": 18.5, "r²SCAN": 18.8, "PBEsol": 19.4, "LDA": 18.5, "HSE06": 18.1}, {"member": "n = 1 (Zr15Hf14Gd2SiO63)", "r²SCAN+rVV10": 18.3, "r²SCAN": 18.6, "PBEsol": 19.0, "LDA": 18.1, "HSE06": 17.9}, {"member": "n = 2 (Hf13Zr13Gd4Si2O62)", "r²SCAN+rVV10": 17.7, "r²SCAN": 18.2, "PBEsol": 18.6, "LDA": 17.6, "HSE06": 17.6}], "agreement": {"margin": 0.2, "all methods": {"on_each_member's_sign": {"agree": 3, "disagree": 0}, "on_each_pair's_order": {"agree": 2, "disagree": 0, "too_close_to_tell": 1}}, "r²SCAN against r²SCAN+rVV10": {"on_each_member's_sign": {"agree": 3, "disagree": 0}, "on_each_pair's_order": {"agree": 2, "disagree": 0, "too_close_to_tell": 1}, "mean_difference": 0.367, "mean_absolute_difference_as_percent_of_the_mean_size": 2.0, "mean_absolute_difference_in_changes_between_members_as_percent_of_their_mean_size": 25.0}, "PBEsol against r²SCAN+rVV10": {"on_each_member's_sign": {"agree": 3, "disagree": 0}, "on_each_pair's_order": {"agree": 2, "disagree": 0, "too_close_to_tell": 1}, "mean_difference": 0.833, "mean_absolute_difference_as_percent_of_the_mean_size": 4.6, "mean_absolute_difference_in_changes_between_members_as_percent_of_their_mean_size": 25.0}, "LDA against r²SCAN+rVV10": {"on_each_member's_sign": {"agree": 3, "disagree": 0}, "on_each_pair's_order": {"agree": 2, "disagree": 0, "too_close_to_tell": 1}, "mean_difference": -0.1, "mean_absolute_difference_as_percent_of_the_mean_size": 0.6, "mean_absolute_difference_in_changes_between_members_as_percent_of_their_mean_size": 25.0}, "HSE06 against r²SCAN+rVV10": {"on_each_member's_sign": {"agree": 3, "disagree": 0}, "on_each_pair's_order": {"agree": 2, "disagree": 0, "too_close_to_tell": 1}, "mean_difference": -0.3, "mean_absolute_difference_as_percent_of_the_mean_size": 1.7, "mean_absolute_difference_in_changes_between_members_as_percent_of_their_mean_size": 37.5}}}]}